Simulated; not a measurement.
{"what": "the N 1s XPS line, atom by atom", "series": ["the N 1s line in this stack, by the atom's bonds and depth, with typical atoms of the commonest and the most unlike bondings", "the N 1s line of N in each bonding at an interface, from that of the Al₀.₂₅Ga₀.₇₅N there, by the stack"], "stack": "SiO₂ on the polar faces of Al₀.₂₅Ga₀.₇₅N", "model": "The clean cell has 266 atoms and is 11.5 × 11.5 Å in the plane. It repeats 12 Å of Al₀.₂₅Ga₀.₇₅N and 13 Å of amorphous SiO₂, with no vacuum. In the plane the Al₀.₂₅Ga₀.₇₅N has r²SCAN's lattice constant of GaN (a = 3.184 Å). About a quarter of each plane's cations are Al, at random, but its band edges are an ordered alloy's. The film is one small, fully bonded network of about 2.3 g/cm³, which stands in for the glass. Interface 1 has nine Ga–O and three Al–O bonds to the film. Interface 2 has seven N–Si and four N–Ga bonds to the film, with four Ga atoms in the film beside it. Both faces' bonding was chosen by counting electrons, to fill every bond and to offset the crystal's polarisation. The cell has one threefold Al atom and three threefold O atoms. The cell began with the bonds of a model of SiO₂ on the polar faces of GaN. That is one of 48 networks that were annealed by switching bonds under a model of springs, with six H atoms on chosen sorts of site. The learned potential PET-MAD relaxed the lowest, and r²SCAN chose among eight for a low energy, a clean gap, a small field in the channel and a usual density. The cell was aged until 47 anneals and pushes with PET-MAD proposed nothing that r²SCAN put 0.01 eV lower. r²SCAN then relaxed its atoms and its period. A real interface has many local structures, and this is only one.", "method": "XPS binding energies by ΔSCF in VASP 6.6.1, with plane waves to 420 eV and PAW potentials, in the screened hybrid HSE06, the meta-GGA r²SCAN and the GGA PBEsol, each self-consistent. A binding energy is the total energy with one core electron taken from one atom, less the ground state's, with the atoms held. The valence electrons relax about the hole. The hole is spherical and has no spin, and the other core electrons are frozen, so there are no multiplets, spin–orbit splittings, satellites or widths. The structures were relaxed beforehand in our DFT code's HSE06. The runs have the one k-point (¼, ¼, ¼). The electron leaves the cell, and the hole's periodic images are removed by this study's own solution of Komsa and Pasquarello's model, with the layers' calculated optical permittivities. That leaves a lone hole at its nearest interface, with the thick layer on each side going on for ever, and with any layer of under 8.5 Å between them as it is. No layer has free carriers. The PAW files are Al_GW, Ga_d, H, N, O and Si_GW. VASP's warning from BRMIX comes once, as a charged cell's run starts from neutral atoms' densities, and is harmless there. Where mixing didn't settle, a run went on by direct minimisation, and any error from FEXCP is that first try's.", "known_errors": "Against measurements, this study's HSE06 values (r²SCAN's at metals) were off on average by 0.32 eV (28.4%) in 55 shifts of atoms at interfaces or defects (with the right sign in 50 of the 51 of 0.3 eV or more), 0.33 eV (12.1%) in 16 shifts between layers (with the right sign in 16 of the 16 of 0.3 eV or more) and 0.42 eV (42% of a typical shift of 1 eV) in 38 lines counted from another element's or from a metal's Fermi level. Our marks are 25% with nine right signs in ten for each of the first two groups, and 0.5 eV for the third. By those, the first misses. Without GeO₂'s values, whose miss led us to change Ge's PAW file, the first group was 0.29 eV (26.6%) off, and the first misses. 49 more measured values have no calculated one. A measured peak's assignment to a bonding is itself often inferred, and some were measured on another shell, as Ga's and Ge's 3d. As a test of the frozen core, HSE06's shifts between gas molecules were set against all-electron ΔSCF in PySCF: N 1s was, on average over 5 shifts, 0.07 eV (2%) off. In r²SCAN, a cell of twice the area moved six shifts in three clean stacks by up to 0.04 eV (4% of a shift of 1 eV), and a 4 × 4 mesh of k-points by up to 0.01. A shift between two layers includes this model's interface dipole. Its error can only be judged from the band offsets, which have the functional's own error too. In our DFT code's HSE06 its barrier for holes from Al₀.₂₅Ga₀.₇₅N into amorphous SiO₂, at its (0001) face, is 2.27 eV (70%) under one laboratory's measurement.", "conventions": "A shift is positive where the binding energy is higher, and counts from a layer's mean line in the clean stack: N 1s from that of the Al₀.₂₅Ga₀.₇₅N. A mean line is that of the layer's regular inner atoms, with their mean initial state and the mean screening of up to three of them. A shift's initial-state part is that of the core's Kohn–Sham level in the ground state, and its final-state part is the rest, which comes from how the hole is screened. Each binding energy is calculated as a difference from the same line in a gas, and put on an absolute scale by the measured N 1s at 405.56 eV in NH₃ (as given in Huang, J. Chem. Theory Comput., 20, 7990, 2024). A shift uses no measured value. The valence edge of Al₀.₂₅Ga₀.₇₅N is its bulk's, at the layer's middle in the clean stack, in each functional's own bands, and a crystal's includes spin–orbit coupling. Its distance from this cell's last filled level is our DFT code's, with r²SCAN's for PBEsol. A measurement from the Fermi level is higher by that level's height over the edge. An IAO charge is an atom's charge in our DFT code's intrinsic atomic orbitals, in HSE06, without the hole. Atoms keep their numbers in the clean stack. A depth counts from the plane that divides two layers, which an interface's own atoms can lie on either side of. Interface 1 is the metal face, (0001), of Al₀.₂₅Ga₀.₇₅N under SiO₂. Interface 2 is the N face, (000-1), of Al₀.₂₅Ga₀.₇₅N under SiO₂.", "mean_lines": [{"line": "N 1s", "layer": "Al₀.₂₅Ga₀.₇₅N", "inner_atoms": 45, "of_which_a_hole_counts_in_the_mean": 1, "shift_eV": "the zero", "N 1s binding energy from the valence edge of Al₀.₂₅Ga₀.₇₅N, eV": {"HSE06": 394.99, "r²SCAN": 395.46, "PBEsol": 395.95}, "standard_deviation_of_their_initial_state_shifts_in_PBEsol_eV": 0.16, "slope_of_the_layer's_initial_state_shifts_along_z_in_PBEsol_eV_per_nm": -0.15, "part of the line that is screening by the other layers, in the continuum model, eV": 0.05}], "atoms_with_a_hole": [{"atom": "N133", "place": "1.3 Å into the Al₀.₂₅Ga₀.₇₅N from interface 1", "bonds_angstrom": {"Ga118": 1.94, "Ga147": 1.956, "Ga146": 1.973, "Ga149": 1.988}, "iao_charge": -0.86, "N 1s shift, eV": {"HSE06": -0.09, "r²SCAN": -0.08, "PBEsol": -0.06}, "parts_of_PBEsol's_shift_eV": {"initial_state": -0.03, "final_state": -0.03}}, {"atom": "N12", "place": "0.6 Å into the Al₀.₂₅Ga₀.₇₅N from interface 2", "bonds_angstrom": {"Ga24": 1.944, "Ga19": 1.951, "Ga17": 1.959, "Ga157": 2.059}, "iao_charge": -0.86, "N 1s shift, eV": {"HSE06": 0.34, "r²SCAN": 0.33, "PBEsol": 0.34}, "parts_of_PBEsol's_shift_eV": {"initial_state": 0.37, "final_state": -0.03}}, {"atom": "N10", "place": "0.7 Å into the Al₀.₂₅Ga₀.₇₅N from interface 2", "bonds_angstrom": {"Si196": 1.819, "Ga26": 1.941, "Ga25": 1.945, "Ga28": 1.946}, "iao_charge": -0.93, "N 1s shift, eV": {"HSE06": 0.37, "r²SCAN": 0.37, "PBEsol": 0.37}, "parts_of_PBEsol's_shift_eV": {"initial_state": 0.1, "final_state": 0.27}}, {"atom": "N5", "place": "0.7 Å into the Al₀.₂₅Ga₀.₇₅N from interface 2", "bonds_angstrom": {"Si209": 1.801, "Al23": 1.9, "Ga18": 1.947, "Ga21": 1.979}, "iao_charge": -0.97, "N 1s shift, eV": {"HSE06": 0.47, "r²SCAN": 0.47, "PBEsol": 0.44}, "parts_of_PBEsol's_shift_eV": {"initial_state": 0.06, "final_state": 0.38}}, {"atom": "N8", "place": "0.8 Å into the Al₀.₂₅Ga₀.₇₅N from interface 2", "bonds_angstrom": {"Al23": 1.877, "Ga20": 1.909, "Ga26": 1.929, "Ga169": 2.03}, "iao_charge": -0.94, "N 1s shift, eV": {"HSE06": -0.03, "r²SCAN": -0.02, "PBEsol": -0.01}, "parts_of_PBEsol's_shift_eV": {"initial_state": -0.2, "final_state": 0.19}}, {"atom": "N15", "place": "0.9 Å into the Al₀.₂₅Ga₀.₇₅N from interface 2", "bonds_angstrom": {"H174": 1.025, "Al22": 1.896, "Al30": 1.904, "Ga29": 1.947}, "iao_charge": -0.94, "N 1s shift, eV": {"HSE06": 0.77, "r²SCAN": 0.8, "PBEsol": 0.68}, "parts_of_PBEsol's_shift_eV": {"initial_state": -0.12, "final_state": 0.8}}, {"atom": "N7", "place": "0.9 Å into the Al₀.₂₅Ga₀.₇₅N from interface 2", "bonds_angstrom": {"H173": 1.025, "Ga25": 1.929, "Ga19": 1.931, "Ga20": 1.931}, "iao_charge": -0.82, "N 1s shift, eV": {"HSE06": 0.77, "r²SCAN": 0.79, "PBEsol": 0.72}, "parts_of_PBEsol's_shift_eV": {"initial_state": 0.21, "final_state": 0.51}}, {"atom": "N9", "place": "0.9 Å into the Al₀.₂₅Ga₀.₇₅N from interface 2", "bonds_angstrom": {"Al16": 1.854, "Al30": 1.873, "Ga25": 1.913, "Ga165": 1.982}, "iao_charge": -1.02, "N 1s shift, eV": {"HSE06": -0.23, "r²SCAN": -0.22, "PBEsol": -0.21}, "parts_of_PBEsol's_shift_eV": {"initial_state": -0.63, "final_state": 0.42}}, {"atom": "N39", "place": "3.2 Å into the Al₀.₂₅Ga₀.₇₅N from interface 2", "bonds_angstrom": {"Al51": 1.903, "Al56": 1.918, "Ga57": 1.979, "Ga24": 2.002}, "iao_charge": -0.95, "N 1s shift, eV": {"HSE06": 0.13, "r²SCAN": 0.12, "PBEsol": 0.09}, "parts_of_PBEsol's_shift_eV": {"initial_state": 0.01, "final_state": 0.08}}, {"atom": "N38", "place": "3.3 Å into the Al₀.₂₅Ga₀.₇₅N from interface 2", "bonds_angstrom": {"Al23": 1.9, "Al56": 1.91, "Al50": 1.913, "Al53": 1.918}, "iao_charge": -1.07, "N 1s shift, eV": {"HSE06": 0.02, "r²SCAN": 0.03, "PBEsol": -0.03}, "parts_of_PBEsol's_shift_eV": {"initial_state": -0.46, "final_state": 0.43}}, {"atom": "N61", "place": "5.8 Å into the Al₀.₂₅Ga₀.₇₅N from interface 2", "bonds_angstrom": {"Ga82": 1.937, "Ga77": 1.943, "Ga46": 1.945, "Ga76": 1.951}, "iao_charge": -0.86, "N 1s shift, eV": {"HSE06": 0.09, "r²SCAN": 0.09, "PBEsol": 0.11}, "parts_of_PBEsol's_shift_eV": {"initial_state": 0.19, "final_state": -0.08}}, {"atom": "N74", "place": "5.9 Å into the Al₀.₂₅Ga₀.₇₅N from interface 2", "bonds_angstrom": {"Al79": 1.901, "Ga90": 1.954, "Ga59": 1.957, "Ga87": 1.957}, "iao_charge": -0.91, "N 1s shift, eV": {"HSE06": 0.01, "r²SCAN": 0.02, "PBEsol": 0.02}, "parts_of_PBEsol's_shift_eV": {"initial_state": 0.02, "final_state": 0.0}}], "agreement_of_the_functionals_on_those_shifts": {"margin": 0.1, "all methods": {"on_each_atom's_sign": {"agree": 6, "disagree": 0, "too_close_to_tell": 6}, "on_each_pair's_order": {"agree": 50, "disagree": 0, "too_close_to_tell": 16}}, "r²SCAN against HSE06": {"on_each_atom's_sign": {"agree": 7, "disagree": 0, "too_close_to_tell": 5}, "on_each_pair's_order": {"agree": 53, "disagree": 0, "too_close_to_tell": 13}, "mean_difference": 0.00667, "mean_absolute_difference_as_percent_of_the_mean_size": 3.6, "mean_absolute_difference_in_changes_between_atoms_as_percent_of_their_mean_size": 3.4}, "PBEsol against HSE06": {"on_each_atom's_sign": {"agree": 6, "disagree": 0, "too_close_to_tell": 6}, "on_each_pair's_order": {"agree": 51, "disagree": 0, "too_close_to_tell": 15}, "mean_difference": -0.0133, "mean_absolute_difference_as_percent_of_the_mean_size": 10.8, "mean_absolute_difference_in_changes_between_atoms_as_percent_of_their_mean_size": 11.4}}, "PBEsol's initial-state shifts of all the N atoms, with no hole": [{"layer": "Al₀.₂₅Ga₀.₇₅N", "bonded_to": "four Al", "atoms": 1, "mean_eV": -0.46}, {"layer": "Al₀.₂₅Ga₀.₇₅N", "bonded_to": "three Al and one Ga", "atoms": 1, "mean_eV": -0.24}, {"layer": "Al₀.₂₅Ga₀.₇₅N", "bonded_to": "two Al and two Ga", "atoms": 16, "mean_eV": -0.16, "range_eV": [-0.69, 0.12]}, {"layer": "Al₀.₂₅Ga₀.₇₅N", "bonded_to": "two Al, one Ga and one H", "atoms": 1, "mean_eV": -0.12}, {"layer": "Al₀.₂₅Ga₀.₇₅N", "bonded_to": "two Al, one Ga and one Si", "atoms": 1, "mean_eV": -0.38}, {"layer": "Al₀.₂₅Ga₀.₇₅N", "bonded_to": "three Ga and one Al", "atoms": 28, "mean_eV": -0.08, "range_eV": [-0.56, 0.17]}, {"layer": "Al₀.₂₅Ga₀.₇₅N", "bonded_to": "two Ga, one Al and one H", "atoms": 1, "mean_eV": 0.15}, {"layer": "Al₀.₂₅Ga₀.₇₅N", "bonded_to": "two Ga, one Al and one Si", "atoms": 4, "mean_eV": 0.13, "range_eV": [-0.18, 0.44]}, {"layer": "Al₀.₂₅Ga₀.₇₅N", "bonded_to": "four Ga", "atoms": 18, "mean_eV": 0.17, "range_eV": [-0.13, 0.42]}, {"layer": "Al₀.₂₅Ga₀.₇₅N", "bonded_to": "three Ga and one H", "atoms": 2, "mean_eV": 0.15, "range_eV": [0.08, 0.21]}, {"layer": "Al₀.₂₅Ga₀.₇₅N", "bonded_to": "three Ga and one Si", "atoms": 2, "mean_eV": 0.4, "range_eV": [0.1, 0.69]}], "median minutes for one hole on 32 CPUs, with each functional starting from the last one's orbitals": {"PBEsol": 5.6, "r²SCAN": 5.4, "HSE06": 43.6}, "run_times": ["single points of the ground state in VASP, in PBEsol, then r²SCAN, then HSE06 (266 atoms): 3,289 s on 32 vCPUs (AMD EPYC).", "single points with a core hole in VASP, in PBEsol, then r²SCAN, then HSE06, 12 runs (266 atoms): 2,265 to 6,393 s each on 32 vCPUs (AMD EPYC, Intel Xeon)."]}